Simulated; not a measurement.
{"formula": "K2NaAgF6", "space_group": "Fm-3m", "property": "altermagnetism and spin splitting", "method": {"name": "r²SCAN", "program": "dft", "known_error": "Its classing of a given order agreed with a second analysis for all 137 antiferromagnets in our tests, so it is as sure as the calculated order and structure."}, "notes": ["These values belong to the calculated collinear order, which may well not be the real one, and another order would have others.", "The remaining notes are on the crystal's structure and ground state.", "r²SCAN can choose the wrong magnetic order, or give one to a crystal that really has none."], "caution": "The crystal's structure or ground state is in some doubt; see the notes after the results.", "structure": {"cell": {"a": 8.495}, "sites": [["K", "8c", 0.25, 0.25, 0.25], ["Na", "4a", 0, 0, 0], ["Ag", "4b", 0.5, 0.5, 0.5], ["F", "24e", 0.2575, 0, 0]], "relaxed_in": "r²SCAN", "starting_structure": "a calculated one from the Open Quantum Materials Database"}, "values": {"is_altermagnet": false, "largest_spin_moment_within_a_sphere_μB": 0.97}, "ground_state": {"method": "r²SCAN", "program": "dft", "energy_above_hull_meV_per_atom": 0, "magnetic_order": "antiferromagnetic"}, "notes_on_the_results": {"notes": ["In the calculated order, spins are opposed in 2/3 of the Ag–Ag pairs at 6.01 Å and in none at 8.49 Å. The real crystal's pattern can be another.", "It isn't an altermagnet, since a translation takes one spin's atoms to the other's, which makes the two spins' bands the same at every k-point. None of the orders that were searched is one.", "The remaining notes are on the crystal's structure and ground state.", "Without a U, the gap in r²SCAN of a compound with moments on an open d shell can be several times too narrow."]}}